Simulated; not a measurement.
{"formula": "Au14ZnIn", "space_group": "P4/mmm", "property": "relaxed structure and formation energy", "method": {"name": "r²SCAN", "program": "dft", "known_error": "On alloys and other crystals with few anions or none in our tests, it missed measured formation enthalpies by 0.05 eV per atom and volumes by 1.5% on average. Its competing phases and elements may have used any of our builds. Put on one zero, their energies agreed within 0.13 meV per atom in nine of ten, but about one magnetic run in fifty ended in another state."}, "notes": ["The values with spin–orbit coupling rest on a further run, with no atom moved. All the others leave it out.", "The hull is built from a list of measured and predicted phases of these elements, in the same method. Most of those were relaxed by a learned potential and then loosely by DFT, which in a few left the potential's cell as it was.", "In our tests the cohesive energies of 22 transition metals missed by 0.4 eV per atom on average, and a compound carries its elements' errors in proportion.", "The states at the Fermi level are averaged over about 0.1 eV.", "A label such as Au1 counts that element's sites, in the structure's order.", "The formation energy is relative to fcc Au, hcp Zn and tetragonal In."], "values": {"formation_energy_eV_per_atom": -0.062, "energy_above_hull_meV_per_atom": 11, "cohesive_energy_eV_per_atom": 3.3, "band_gap_eV": 0.0, "states_at_fermi_level_per_eV_per_atom": 0.3, "unenhanced_sommerfeld_coefficient_mJ_per_K2_per_mol_of_atoms": 0.72, "density_g_per_cm3": 17.39, "volume_Å3_per_atom": 17.54, "magnetic_order": "none", "formation_energy_with_spin_orbit_eV_per_atom": -0.064, "band_gap_with_spin_orbit_eV": 0.0, "states_at_fermi_level_with_spin_orbit_per_eV_per_atom": 0.31, "dimensions_of_bonding": 3, "is_polar": false, "nearest_neighbours_Å": {"Au–Zn": 2.87, "Au–Au": 2.88, "Au–In": 2.92}, "neighbours": {"Au1 and Au4": "12 Au at 2.91 to 2.94 Å [cuboctahedron]", "Au2": "12 Au (4 at 2.92 and 8 at 2.96 Å) [cuboctahedron]", "Au3": "8 Au at 2.90 Å, 2 Zn at 2.92 Å and 2 In at 2.92 Å [cuboctahedron]", "Au5": "1 Zn at 2.87 Å, 10 Au at 2.88 to 2.96 Å and 1 In at 2.92 Å [cuboctahedron]", "Zn": "12 Au (8 at 2.87 and 4 at 2.92 Å) [cuboctahedron]", "In": "12 Au at 2.92 Å [cuboctahedron]"}, "lowest_mixture_of_other_formulas": [{"formula": "Au5In", "space_group": "R32", "share_of_atoms": 0.375, "formation_energy_eV_per_atom": -0.095, "structure_is_from": "Alexandria"}, {"formula": "Au", "share_of_atoms": 0.375}, {"formula": "Au3Zn", "space_group": "Cmce", "share_of_atoms": 0.25, "formation_energy_eV_per_atom": -0.149, "structure_is_from": "the Materials Project"}], "energy_above_that_mixture_meV_per_atom": 11}, "structure": {"cell": {"a": 5.837, "c": 8.234}, "sites": [["Au", "1a", 0, 0, 0], ["Au", "1c", 0.5, 0.5, 0], ["Au", "2e", 0, 0.5, 0.5], ["Au", "2f", 0, 0.5, 0], ["Au", "8r", 0.2465, 0.2465, 0.2534], ["Zn", "1b", 0, 0, 0.5], ["In", "1d", 0.5, 0.5, 0.5]], "relaxed_in": "r²SCAN", "before_relaxation": {"source": "a calculated one from the Alexandria database", "space_group": "Amm2", "cell": {"a": 9.415, "b": 6.461, "c": 9.579}, "sites": [["Au", "2a", 0, 0, 0], ["Au", "2a", 0, 0, 0.491], ["Au", "4c", 0.2462, 0, 0.1838], ["Au", "4c", 0.2567, 0, 0.6714], ["Au", "4d", 0, 0.2402, 0.7461], ["Au", "4e", 0.5, 0.2382, 0.1116], ["Au", "8f", 0.2556, 0.2364, 0.9253], ["Zn", "2b", 0.5, 0, 0.8548], ["In", "2b", 0.5, 0, 0.3699]]}}, "notes_on_the_results": {"notes": ["DFT reaches this structure both by itself and after a learned potential has taken the relaxation's first steps. No distortion of lower symmetry was looked for, except any that an order of spins or orbitals brings, so the crystal may be unstable against one.", "The crystal's relaxation began in space group Amm2 with 16 atoms in the primitive cell, and ended within 0.03 Å of the higher symmetry of space group P4/mmm.", "No other structure of this formula was found to lie lower.", "No lower state came from starting with parallel spins."]}, "run_times": {"relaxation_and_ground_state": ["The learned potential PET-MAD, first guess at the structure, which DFT may not use (16 atoms): 15 s on 4 vCPUs (Intel Xeon).", "r²SCAN single point, 4 runs (16 atoms): from 21 s (32 k-points, spin-polarised) to 28 s (120 k-points, light settings) on 4 vCPUs (Intel Xeon), summing to 96 s.", "r²SCAN single point, 5 runs (16 atoms): from 13 s (120 k-points, spin-polarised, light settings) to 43 s (864 k-points) on 16 vCPUs, summing to 2.0 min.", "r²SCAN relaxation, 6 runs (16 atoms): from 11 s (72 k-points, 6 steps) to 3.3 min (864 k-points, 16 steps) on 16 vCPUs, summing to 7.5 min.", "r²SCAN single point with band energies (16 atoms, 150 k-points, bands at 145 k-points): 39 s on 16 vCPUs (Intel Xeon).", "r²SCAN single point with density of states (16 atoms, 64 k-points, 512-point k-mesh for the density of states): 20 s on 16 vCPUs (Intel Xeon).", "r²SCAN+SOC single point with density of states (16 atoms, 64 k-points, 512-point k-mesh for the density of states): 78 s on 16 vCPUs (Intel Xeon).", "Together these used 3.3 vCPU-hours."]}}